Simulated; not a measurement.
{"formula": "K3NbS4", "space_group": "Pnma", "property": "orbital make-up of the electronic states", "method": {"name": "r²SCAN+rVV10, with Löwdin's projections of the states", "program": "our DFT code", "known_error": "In our tests on 61 crystals, our DFT code and VASP agreed within 0.05 eV on a centre and 1 point on a share nine times in ten, but another choice of orbitals often changes a share by 10 to 60% of itself, and typically moves a centre by 0.1 eV, or by 0.3 for an early metal's d and 0.7 for a metal's p."}, "notes": ["Our DFT code projects the states on free atoms' orbitals, made orthogonal by Löwdin's method, and our own script averages over energy, so counts and shares are approximate.", "A shell's centre is the mean energy of the middle 80% of its filled states, over all its element's atoms, and its marks are the means around their 10% and 90% points. Its count includes its share of the bonds, so a formally empty shell has one too.", "Energies are from the valence-band top, and states are counted down to −17 eV. A shell may have gaps between its marks, so its centre is a mean and needn't be a level. Weight in a distant band can pull a mark far out, and the centre too.", "The shares of the highest filled and the lowest empty state are means over any states that are degenerate with them. Those within 0.3 eV can differ, since a flatter band nearby can outweigh that state.", "The rest of the states lies in shells that aren't named, such as most elements' outer s, or in no orbital, as between the atoms. Most metals' empty p shells aren't projected on, so their neighbours' counts and shares take in part of that weight.", "The remaining notes are on the crystal's structure and ground state.", "The gap in r²SCAN+rVV10 is typically 20 to 30% too narrow, by our tests."], "values": {"filled_shells": {"K 3p": {"electrons_per_atom": 6.0, "centre_eV": -12.81, "lower_mark_eV": -13.1, "upper_mark_eV": -12.6}, "Nb 4d": {"electrons_per_atom": 3.9, "centre_eV": null, "lower_mark_eV": null, "upper_mark_eV": -1.7}, "S 3p": {"electrons_per_atom": 4.8, "centre_eV": -1.43, "lower_mark_eV": -2.5, "upper_mark_eV": -0.3}}, "shares_within_0.3_eV_of_the_valence_band_top_percent": {"S 3p": 97, "Nb 4d": 1, "the rest": 2}, "shares_within_0.3_eV_of_the_conduction_band_bottom_percent": {"Nb 4d": 60, "S 3p": 26, "the rest": 14}, "shares_of_the_highest_filled_state_percent": {"S 3p": 98, "Nb 4d": 1, "the rest": 1}, "shares_of_the_lowest_empty_state_percent": {"Nb 4d": 62, "S 3p": 19, "the rest": 18}}, "structure": {"cell": {"a": 9.24, "b": 10.614, "c": 9.349}, "sites": [["K", "4c", 0.1346, 0.25, 0.0827], ["K", "8d", 0.0564, 0.5443, 0.289], ["Nb", "4c", 0.2138, 0.25, 0.5139], ["S", "4c", 0.1916, 0.25, 0.7561], ["S", "4c", 0.4879, 0.25, 0.0852], ["S", "8d", 0.1661, 0.5726, 0.9479]], "relaxed_in": "r²SCAN+rVV10", "starting_structure": "a calculated one from the Materials Project"}, "ground_state": {"method": "r²SCAN+rVV10", "program": "our DFT code", "energy_above_hull_meV_per_atom": 0, "magnetic_order": "none"}, "notes_on_the_results": {"notes": ["Part of Nb 4d lies far down, among the s bands, which pull its lower mark down to −7.7 eV, and can pull its centre too, which comes out at −2.41 eV, so neither is given as a value.", "The highest energy at which K 3p holds most of the states is −12.59 eV, and the next band begins 0.90 eV above that."]}, "run_times": {"this_property": ["Our DFT code, r²SCAN+rVV10 single point with density of states (32 atoms, 3×3×3 k-mesh, 6×6×6 k-mesh for the density of states): 3.2 min on 16 vCPUs (AMD EPYC)."]}}